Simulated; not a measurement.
{"formula": "EuRh2", "space_group": "Fd-3m", "property": "surface energy and work function", "of": {"face": "(1 0 0)", "termination": "half a plane of Rh, with Eu at 0.95 Å beneath it as cut"}, "method": {"name": "r²SCAN on a slab", "program": "dft", "known_error": "In our r²SCAN tests on four faces of Fe and Ni, work functions were 0.25 to 1.0 eV too low, and Fe's mean surface energy matched measurement; other magnets' are untested."}, "notes": ["The slab was started in the crystal's magnetic order, and no other was tried at the face.", "The surface stress is rough: in our test on one face of a metal, it went from 0.8 to 1.9 N/m with the mesh and the thickness.", "The moments are sizes, for each element's outermost atoms, however deep those lie. Each is within a sphere whose radius is about 0.4 of its atom's shortest bond, so a change in that bond at the face changes the value by that alone.", "The cut leaves half of one plane on each side, and a face that ends in a whole plane can have very different values.", "The cut breaks 34.7 Eu–Rh (3.15 Å), 13.9 Rh–Rh (2.68 Å) and 6.9 Eu–Eu (3.29 Å) bonds per nm², for the two new faces together.", "The slab is bare and stoichiometric. A learned potential (PET-OMat) chose its cut and starting positions, from which r²SCAN relaxed it. A reconstruction may have been missed, and no other thickness was tried.", "The remaining notes are on the crystal's structure and ground state.", "r²SCAN puts Eu's filled 4f levels too high, which narrows the gap of a compound of divalent Eu or closes it, and its volume can be 5% too small. It also binds trivalent Eu too weakly, by about 0.6 eV for each Eu atom beyond its usual error, in our test against measurement.", "r²SCAN can give a metal moments that are too large, or that the real one lacks, and can choose the wrong order."], "structure": {"origin_choice": 2, "cell": {"a": 7.591}, "sites": [["Eu", "8a", 0.125, 0.125, 0.125], ["Rh", "16d", 0.5, 0.5, 0.5]], "relaxed_in": "r²SCAN", "starting_structure": "a measured one from the Crystallography Open Database", "slab": {"atoms": 36, "thickness_A": 11.4, "surface_cell": {"a": 5.37, "b": 10.74, "gamma": 90.0}}}, "values": {"surface_energy_J_per_m2": 1.63, "work_function_eV": 3.4, "tensile_surface_stress_averaged_over_directions_N_per_m": 1.8, "outer_atoms_move_out_from_slab_middle_A": {"Rh": -0.24}, "moment_within_spheres_of_topmost_atoms_μB": {"Rh": 0.58, "Eu": 6.8}, "their_moment_within_spheres_in_the_crystal_μB": {"Rh": 0.37, "Eu": 6.71}}, "ground_state": {"method": "r²SCAN", "program": "dft", "energy_above_hull_meV_per_atom": 0, "magnetic_order": "ferromagnetic"}, "notes_on_the_results": {"notes": ["Another cut of this face gives 1.65 J/m²."]}, "run_times": {"this_property": ["The learned potential PET-OMat, first guess at the structure, which DFT may not use (6 atoms): 11 s on 4 vCPUs (Intel Xeon).", "The learned potential PET-OMat, screening and relaxations of candidate slabs, 3 runs (at most 96 atoms): from 45 s (1 face) to 81 s (7 faces) on 16 vCPUs, summing to 3.2 min.", "r²SCAN relaxation in a fixed cell, 6 runs (spin-polarised, cell with vacuum): from 32 s (18 atoms, 49 k-points, 5 steps) to 6.9 min (60 atoms, 16 k-points, 5 steps) on 16 vCPUs (AMD EPYC), summing to 16 min.", "r²SCAN single point, 10 runs (spin-polarised): from 76 s (18 atoms, 121 k-points, cell with vacuum) to 7.3 min (60 atoms, 36 k-points, cell with vacuum) on 16 vCPUs, summing to 30 min.", "r²SCAN single point, 2 runs (6 atoms, spin-polarised): 1.9 min (1,815 k-points) and 3.4 min (1,914 k-points) on 4 vCPUs (AMD EPYC).", "Together these used 13 vCPU-hours.", "These runs were for 6 cuts of its faces together."]}}